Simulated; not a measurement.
{"subject": "Diffusion of one Mo adatom on Ta(110) with Ga in a quarter of its top layer", "series": ["Adatoms on Ta(110) with Ga in a quarter of its top layer, in which the adatom changes", "Mo adatoms on Ta(110), with a solute in a quarter of its top layer, in which the solute changes"], "substrate": "The cell has Ga₄Ta₆₀ and one adatom, in 11.41 × 11.41 Å at 109°, and is 22.5 Å high. It was cut from the bcc crystal (a = 3.294 Å in r²SCAN+rVV10), with close-packed rows along x, and its lowest 32 atoms are held. The added element's arrangement is a chosen model, p(2×2), and wasn't compared with others, such as mixed, clustered or misfitted ones. The clean slab was relaxed in each semilocal method, also from one random shake, which found nothing lower by over 0.02 eV. No other reconstruction was tried, whatever the real face does.", "method": {"r²SCAN+rVV10": "Plane-wave PAW in the DFT code, with a cutoff of 450 eV (the middle of a smooth one), 3 × 3 k-points centred on Γ, Gaussian smearing of 0.15 eV extrapolated to zero, and a dipole correction. Spin is collinear, with a free moment. Each site and saddle is converged to 0.03 eV/Å on DFT's own forces, and each saddle's DFT curvature along its path is negative or nearly zero, unless a doubt says otherwise. Forces had an SCF tolerance of 1e-6 eV an atom, which is looser than the default. Each energy had the default, and the program's search for lower electronic states.", "PBEsol": "Converged in the same way at its own lattice constant (-0.4%), with a cutoff of 420 eV. r²SCAN+rVV10's points didn't give its barriers, so it had a search of its own, from those paths.", "RPBE": "Converged in the same way at its own lattice constant (+1.4%), with a cutoff of 420 eV. r²SCAN+rVV10's points didn't give its barriers, so it had a search of its own, from those paths.", "search": "The learned potential PET-MAD-S v1.6.0 and then PET-OMAD-S v1.0.0, corrected to this case's 39 r²SCAN+rVV10 points, proposed the structures. From 13 unlike places it found 4 sites and traced 21 paths between sites, and 2 exchanges with one surface atom, of which DFT followed the lowest if it came within about 0.6 eV of the hops. Every energy here is DFT's, but which sites a saddle joins, and the stability of each point in other directions, rest on that corrected potential.", "left_out": "The energies have no zero-point or thermal part, and no spin–orbit coupling. The cell is neutral, and the surface has no defects but those named."}, "known_errors": ["No measurement on a strained, capped, alloyed or partly covered metal was compared. Against 87 measured barriers on flat faces, mostly of metals, r²SCAN+rVV10's median error is 26% (0.08 eV), more often too high than too low, which misses our mark of 20%. Between cases that share an adatom or a substrate and differ by over 0.1 eV, it has the right order in 169 of 186 pairs, with a mean error of 47% of the mean difference. The measurements have errors too, and those of different laboratories sometimes differ severalfold. On the 67 that all three have, the median errors are 25% in r²SCAN+rVV10, 26% in PBEsol and 19% in RPBE.", "Against 26 measured adsorption energies of metal atoms, nearly all on metals, r²SCAN+rVV10's median error is 26% (0.53 eV; always guessing the measured median gives 15%), and it binds too strongly in 21. That misses our mark of 10%.", "A harder search from other starts, begun on another potential, was made for 24 random cases of this sort. It changed none of 31 barriers by over 0.03 eV, and 2 more had a value in only one of the searches. Rearranged structures are only met by chance, and it met one over 0.1 eV below the usual search's lowest in 1 of those cases. In one its lowest site was 1.6 eV (20%) higher.", "In 15 random cases on flat metals, two more layers with a finer k-mesh and more vacuum changed barriers by a mean of 0.01 eV (2% of their mean size) and at most 0.03 eV, and adsorption energies by a mean of 0.04 eV (1% or less of their mean size) and at most 0.14 eV. In 1 case the larger cell gave no barrier. In one more the two cells' lowest sites were unlike structures, 2.8 eV apart.", "In 11 random cases on flat metals, a wider cell changed barriers by a mean of 0.01 eV (3% of their mean size) and at most 0.07 eV, and adsorption energies by a mean of 0.04 eV (1% of their mean size) and at most 0.11 eV. In one more the two cells' lowest sites were unlike structures, 1.1 eV apart."], "meanings": "An adsorption energy is from the clean slab and the free atom, and is negative where the atom binds. A barrier for hopping is the highest saddle on the lowest route that was found from the adatom's lowest site to a copy of it, less that site's energy. A structure counts as rearranged, and not as a site, if an atom of the slab has left its place, or if the adatom lies over 2 Å below where it would touch the slab from above (by covalent radii). In an exchange the adatom takes a surface atom's place, and that atom becomes the adatom. Its barrier also counts from the lowest site.", "energies_eV": {"barrier for hopping, in the easiest direction": {"r²SCAN+rVV10": 1.426, "PBEsol": 1.396, "RPBE": 1.304}, "barrier for exchange with a surface atom": {"r²SCAN+rVV10": 1.18, "PBEsol": 1.072, "RPBE": 0.996}, "adsorption energy": {"r²SCAN+rVV10": -4.925, "PBEsol": -5.9, "RPBE": -4.714}, "energy after an exchange, from the adatom's lowest site": {"r²SCAN+rVV10": -1.101}}, "agreement_between_methods": ["The barrier for hopping spans 0.122 eV among these 3 methods, or 9% of their mean size.", "The adsorption energy spans 1.186 eV among these 3 methods, or 23% of their mean size.", "Of the easiest hop and exchange, exchange is lower in r²SCAN+rVV10, PBEsol and RPBE.", "They agree on the sign of each energy that more than one of them gives."], "rates_per_second": {"about": "At 25, 100, 250 and 400 °C, for crossing one copy of that saddle from the site that its barrier counts from, by transition-state theory with no tunnelling or recrossing. Every method takes r²SCAN+rVV10's prefactors, which treat the adatom alone, on a held slab, as a quantum harmonic oscillator. The prefactors haven't been checked against measurements, and an error of 0.1 eV in a barrier changes a rate 49-fold at 25 °C and 5.6-fold at 400 °C.", "hopping, in the easiest direction": {"prefactor": "5.5e12, 5.5e12, 5.4e12, 5.4e12 (from vibrations of 3.9, 4.8 and 6.0 THz at the site, and 3.5 and 6.0 THz across the saddle)", "r²SCAN+rVV10": "4.4e-12, 3.0e-7, 9.9e-2, 1.1e2", "PBEsol": "1.4e-11, 7.7e-7, 1.9e-1, 1.9e2", "RPBE": "5.0e-10, 1.3e-5, 1.5e0, 9.3e2", "fastest_over_slowest": "1.2e2, 44, 15, 8.2"}, "exchange with a surface atom": {"prefactor": "5.5e12, 5.5e12, 5.4e12, 5.4e12 (assumed to be that for hopping in the easiest direction, so these rates may be tenfold off or more)", "r²SCAN+rVV10": "6.3e-8, 6.3e-4, 2.3e1, 7.9e3", "PBEsol": "4.2e-6, 1.8e-2, 2.6e2, 5.1e4", "RPBE": "8.1e-5, 1.9e-1, 1.4e3, 1.9e5", "fastest_over_slowest": "1.3e3, 3.1e2, 59, 24"}}, "routes_in_r²SCAN+rVV10": {"barrier for hopping, in the easiest direction": "Routes of this height span the whole plane. On the corrected potential one of them has 5 moves, of 2.6, 0.3, 0.1, 0.3 and 2.9 Å, and advances by (-5.7, 0.0) Å. A move of under 0.3 Å is the surface's own rearrangement, such as a dimer's flip.", "barrier for exchange with a surface atom": "On the corrected potential the Ga atom that is pushed out ends 3.5 Å from where the adatom was."}, "sites_and_saddles_in_r²SCAN+rVV10": {"lowest site": {"place": "a long bridge (the lattice's own site)", "nearest_neighbours_A": "1 Ta at 2.45, 1 Ga at 2.51, 1 Ta at 2.57, 1 Ta at 2.58", "height_over_the_clean_slab's_outermost_atom_A": 1.35, "most_displaced_atom_of_the_slab": "Ta, by 0.43 Å", "adatom's_Bader_charge_e": -0.46, "adatom's_Hirshfeld_moment_muB": 0.0, "change_in_the_work_function_eV": -0.23, "atoms_around_the_adatom_A": "Mo 0.00 0.00 0.00; Ta -1.13 -1.59 -1.48; Ga 1.17 1.66 -1.47; Ta -1.71 1.34 -1.38; Ta 1.84 -1.16 -1.38; Ta 0.03 0.05 -3.56"}, "saddle of the hop": {"energy_over_the_lowest_site_eV": 1.426, "place": "0.2 Å from a short bridge", "nearest_neighbours_A": "1 Ta at 2.41, 1 Ta at 2.42", "height_over_the_clean_slab's_outermost_atom_A": 1.78, "most_displaced_atom_of_the_slab": "Ga, by 0.51 Å", "adatom's_Bader_charge_e": -0.34, "adatom's_Hirshfeld_moment_muB": 1.0, "cell's_moment_muB": 0.92, "change_in_the_work_function_eV": -0.25, "adatom's_rough_share_of_the_motion_along_the_path": 0.81, "atoms_around_the_adatom_A": "Mo 0.00 0.00 0.00; Ta -1.48 0.02 -1.91; Ta 1.57 -0.17 -1.84; Ga -0.23 -2.47 -1.55; Ta 0.49 2.42 -1.79; Ga -2.34 2.79 -1.78"}, "saddle of the exchange": {"energy_over_the_lowest_site_eV": 1.18, "nearest_neighbours_A": "1 Ta at 2.50, 1 Ta at 2.51, 1 Ga at 2.51, 1 Ta at 2.52", "height_over_the_clean_slab's_outermost_atom_A": 0.96, "most_displaced_atom_of_the_slab": "Ga, by 1.46 Å, with its neighbours 1 Mo at 2.51, 1 Ta at 2.56, 1 Ta at 2.66, 1 Ta at 2.67 Å", "adatom's_Bader_charge_e": -0.54, "adatom's_Hirshfeld_moment_muB": -0.42, "cell's_moment_muB": 0.32, "change_in_the_work_function_eV": 0.0, "adatom's_rough_share_of_the_motion_along_the_path": 0.55, "atoms_around_the_adatom_A": "Mo 0.00 0.00 0.00; Ta -2.02 1.03 -1.06; Ta 1.65 -1.56 -1.06; Ga 1.45 2.05 -0.10; Ta -1.33 -1.89 -1.00; Ta -0.19 -0.28 -3.12; Ta -0.23 3.86 -1.09; Ta 3.72 1.06 -1.09"}, "end of the exchange": {"energy_over_the_lowest_site_eV": -1.101, "nearest_neighbours_A": "1 Ga at 2.58, 2 Ta at 2.70, 1 Ta at 2.72, 2 Ta at 2.73, 1 Ta at 2.77", "height_over_the_clean_slab's_outermost_atom_A": -0.06, "most_displaced_atom_of_the_slab": "Ga, by 2.52 Å, with its neighbours 1 Mo at 2.58, 1 Ta at 2.58, 2 Ta at 2.87 Å", "place": "in the place of the atom that it pushed out", "adatom's_Bader_charge_e": -0.66, "adatom's_Hirshfeld_moment_muB": 0.0, "change_in_the_work_function_eV": 0.09, "atoms_around_the_adatom_A": "Mo 0.00 0.00 0.00; Ga 1.02 1.45 1.87; Ta 0.88 -2.56 -0.02; Ta -2.70 -0.03 -0.02; Ta -0.93 -1.32 -2.19; Ta -0.86 2.59 0.04; Ta 2.73 0.05 0.03; Ta 0.97 1.38 -2.19; Ta -1.89 1.38 -2.26; Ta 1.93 -1.33 -2.26; Ta -1.97 -2.78 0.04; Ta 2.04 2.89 -0.01"}}, "in_the_other_searches": {"PBEsol": {"lowest site": {"place": "a long bridge (the lattice's own site)", "nearest_neighbours_A": "1 Ta at 2.43, 1 Ga at 2.50, 2 Ta at 2.57", "size_of_the_adatom's_moment_muB": 0.0}, "saddle of the easiest hop": {"place": "a short bridge", "nearest_neighbours_A": "1 Ta at 2.34", "size_of_the_adatom's_moment_muB": 0.0}}, "RPBE": {"lowest site": {"place": "a long bridge (the lattice's own site)", "nearest_neighbours_A": "1 Ta at 2.48, 1 Ga at 2.54, 2 Ta at 2.61", "size_of_the_adatom's_moment_muB": 0.0}, "saddle of the easiest hop": {"nearest_neighbours_A": "1 Ta at 2.42, 1 Ga at 2.45, 1 Ta at 2.76", "size_of_the_adatom's_moment_muB": 0.0}}}, "clean_surface": {"work_function_eV": {"r²SCAN+rVV10": 4.5, "PBEsol": 4.47, "RPBE": 4.24}, "top_layer's_d_band_centre_from_the_Fermi_level_eV": {"r²SCAN+rVV10": {"Ta": 1.15}}}, "free_atom": {"moment_muB": {"r²SCAN+rVV10": 6.0, "PBEsol": 6.0, "RPBE": 6.0}}, "run_times": ["r²SCAN+rVV10 relaxation of a bulk metal in the DFT code (1 atoms): 12 s on 8 vCPUs (AMD EPYC).", "r²SCAN+rVV10 relaxation of a clean slab (64 atoms): 879 s on 16 vCPUs (AMD EPYC).", "search for sites and paths on the learned potential PET-MAD-S v1.6.0 (65 atoms): 1,095 s on 8 vCPUs (AMD EPYC).", "r²SCAN+rVV10 single points that steer the search in the DFT code, 12 runs (65 atoms): 414 to 2,203 s each on 16 vCPUs (AMD EPYC, AMD EPYC 9755, Intel Xeon, Intel Xeon Platinum 8488C).", "search for sites and paths on the learned potential PET-OMAD-S v1.0.0, corrected to the DFT points so far, 5 runs (65 atoms): 167 to 1,023 s each on 8 vCPUs (AMD EPYC, Intel Xeon).", "search for sites and paths on the learned potential PET-OMAD-S v1.0.0, corrected to the DFT points so far, 7 runs (65 atoms): 264 to 947 s each on 16 vCPUs (AMD EPYC, Intel Xeon).", "r²SCAN+rVV10 points that settle a minimum, and its search for lower states, in the DFT code, 2 runs (65 atoms): 1,760 to 2,457 s each on 16 vCPUs (AMD EPYC, Intel Xeon).", "r²SCAN+rVV10 points that settle a saddle, and its search for lower states, in the DFT code, 3 runs (65 atoms): 1,954 to 4,208 s each on 16 vCPUs (AMD EPYC, Intel Xeon 6975P-C).", "r²SCAN+rVV10 single point of a clean slab, with the search for lower states, in the DFT code (64 atoms): 937 s on 16 vCPUs (AMD EPYC).", "r²SCAN+rVV10 states of a free atom in the DFT code (1 atoms): 25 s on 8 vCPUs (AMD EPYC).", "r²SCAN+rVV10 single points for the adatom's vibrations in the DFT code, 2 runs (65 atoms): 608 to 1,800 s each on 16 vCPUs (AMD EPYC, Intel Xeon).", "PBEsol relaxation of a bulk metal in the DFT code (1 atoms): 8 s on 8 vCPUs (AMD EPYC).", "PBEsol relaxation of a clean slab, 2 runs (64 atoms): 69 to 1,706 s each on 16 vCPUs (Intel Xeon).", "PBEsol single point of a clean slab, with the search for lower states, in the DFT code (64 atoms): 1,041 s on 16 vCPUs (Intel Xeon).", "PBEsol states of a free atom in the DFT code (1 atoms): 10 s on 8 vCPUs (AMD EPYC).", "PBEsol points that settle a minimum, and its search for lower states, in the DFT code, 3 runs (65 atoms): 570 to 2,307 s each on 16 vCPUs (AMD EPYC, AMD EPYC 9755, Intel Xeon).", "PBEsol points that settle a saddle, and its search for lower states, in the DFT code, 4 runs (65 atoms): 910 to 3,389 s each on 16 vCPUs (AMD EPYC 9755, Intel Xeon, Intel Xeon 6975P-C).", "PBEsol single points that steer the search in the DFT code, 3 runs (65 atoms): 277 to 295 s each on 16 vCPUs (AMD EPYC).", "RPBE relaxation of a bulk metal in the DFT code (1 atoms): 9 s on 8 vCPUs (AMD EPYC).", "RPBE relaxation of a clean slab, 2 runs (64 atoms): 122 to 1,297 s each on 16 vCPUs (Intel Xeon).", "RPBE single point of a clean slab, with the search for lower states, in the DFT code (64 atoms): 861 s on 16 vCPUs (Intel Xeon 6975P-C).", "RPBE states of a free atom in the DFT code (1 atoms): 9 s on 8 vCPUs (AMD EPYC).", "RPBE points that settle a minimum, and its search for lower states, in the DFT code, 3 runs (65 atoms): 741 to 987 s each on 16 vCPUs (Intel Xeon, Intel Xeon 6975P-C).", "RPBE points that settle a saddle, and its search for lower states, in the DFT code, 4 runs (65 atoms): 829 to 2,323 s each on 16 vCPUs (AMD EPYC, Intel Xeon, Intel Xeon 6975P-C).", "RPBE single points that steer the search in the DFT code, 5 runs (65 atoms): 81 to 432 s each on 16 vCPUs (AMD EPYC, AMD EPYC 9755, Intel Xeon)."]}